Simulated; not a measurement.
{"formula": "ScAsS3", "space_group": "Pnma", "property": "point defect", "of": {"defect": "Sc on As's site"}, "method": {"name": "HSE06 supercell at one k-point, with the atoms held where r²SCAN+rVV10 left them after a search in PBEsol, and corrected for its size", "program": "VASP 6.6.1, with our DFT code for the band gap and the permittivities, and pydefect 0.10.1 for the correction"}, "notes": ["Charges from +2 to −2 were calculated, in a supercell of 60 atoms whose images lie 9.5 Å apart. There, at one mean-value k-point, away from Γ, VASP relaxed 17 defect structures with PBEsol, and then, with r²SCAN+rVV10, the best at each charge that the defect held. A relaxation stops, often at its first step in the second functional, once it is predicted to gain under 4 meV more in the first or 8 meV in the second, and that gain is counted. One that runs out of steps may have up to 50 meV left. The size correction (after Kumagai and Oba) uses a static permittivity of 14 to 21 by axis.", "Where Sc has a partly filled d or f shell, its levels are less sure, since its structures and spins come from semilocal functionals, and a hybrid too can misplace such a shell.", "An electron that might trap itself beside it wasn't sought. This Sc has no valence electron left to give once the defect's charge is 0, so at +2 the further holes are on the host's atoms. Only the nearest neighbours are listed, so longer bonds may be left out."], "caution": "Some of these results are doubtful; see the notes after them.", "structure": {"cell": {"a": 9.532, "b": 3.614, "c": 12.889}, "sites": [["Sc", "4c", 0.1503, 0.25, 0.0364], ["As", "4c", 0.0607, 0.25, 0.639], ["S", "4c", 0.1624, 0.25, 0.478], ["S", "4c", 0.304, 0.25, 0.2062], ["S", "4c", 0.4926, 0.25, 0.6183]], "relaxed_in": "r²SCAN+rVV10", "starting_structure": "a calculated one from the Alexandria database"}, "values": {"host_band_gap_eV": 1.59, "stable_charges": null, "transition_levels": [{"charges": "+2/0", "above_valence_band_eV": null, "below_conduction_band_eV": null}]}, "ground_state": {"method": "r²SCAN+rVV10", "program": "our DFT code", "energy_above_hull_meV_per_atom": 48, "magnetic_order": "none"}, "notes_on_the_results": {"notes": ["VASP then ran HSE06 on two of the defect's structures and on the perfect cell, with the atoms held. Those are the states that were stable in r²SCAN or might become so, with any other spin that lay lowest in PBEsol but that neither of the two could hold, and the hybrid hasn't tested any other charge. The valence-band top is the perfect cell's highest level, moved by r²SCAN's step from its k-point to the true top, and the gap of 1.6 eV is HSE06's by our DFT code.", "As the Fermi level rises through the gap, the defect's charge seems to go from +2 to 0. (+2/0) isn't settled: at a charge of +1, its electron might trap itself in so polar a crystal, and no distortion that would trap it was calculated. Whatever that state's energy, the charges +2 and 0 cross 0.05 eV above the valence-band top and 1.54 eV below the conduction-band bottom. The charge of 0 may not be stable at all, since the state at a charge of +1 may lie lower. No negative state was found to be stable in the gap.", "Counting from the valence-band top, the study from r²SCAN+rVV10's energies, in the same gap, has no level in the gap.", "At a charge of 0, it has 6 S at 2.50 to 2.86 Å, where As had 3 S at 2.29 to 2.38 Å, and lies 0.3 Å off the site. At a charge of +2, it has 5 S at 2.52 to 2.71 Å, where As had 3 S at 2.29 to 2.38 Å, and lies 1.1 Å off the site, and 2 S atoms have moved 0.7 to 0.8 Å towards the defect's site, and two S have formed a bond of 2.11 Å.", "The remaining notes are on the crystal's structure and ground state.", "At its size, the gap in r²SCAN+rVV10 is typically 20 to 40% too narrow, by our tests, and can be under half the real one."], "on_the_method": {"known_error": "This sort of defect wasn't checked systematically, but donors' levels deeper than 0.1 eV were 0.3 eV from measured ones on average, and anion vacancies' 0.5 eV."}}, "run_times": {"this_property": ["Our DFT code, r²SCAN single point, 2 runs (20 atoms): 14 s (20 k-points) and 29 s (84 k-points) on 4 vCPUs (AMD EPYC).", "Our DFT code, r²SCAN single point with band energies (20 atoms, 20 k-points, bands at 66 k-points): 11 s on 16 vCPUs (AMD EPYC).", "Our DFT code, r²SCAN single point with band energies, 5 runs (20 atoms): from 13 s (20 k-points, bands at 5 k-points) to 19 s (20 k-points, bands at 14 k-points) on 4 vCPUs (AMD EPYC), summing to 83 s.", "Our DFT code, HSE06 single point with band energies (20 atoms, 48 k-points, bands at 2 k-points): 2.0 min on 32 vCPUs (AMD EPYC).", "Our DFT code, r²SCAN DFPT Γ-point phonons, permittivity and Born charges with their ground state (20 atoms, 60 k-points, further k-points of its own for the field's response): 2.6 min on 16 vCPUs (AMD EPYC).", "pydefect, finite-size charge corrections, 18 runs: 2 to 4 s each on 4 vCPUs, summing to 41 s.", "Its runs, timed or not, include those on the perfect crystal, and the semilocal search for the defect's structures."]}}